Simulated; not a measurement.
{"formula": "Mg3Zn4Ga2", "space_group": "C2/m", "property": "optical response and colour of a metal", "method": {"name": "r²SCAN", "program": "dft", "known_error": "In our tests on 21 metals, its reflectance near 633 nm missed the measured one by 4 percentage points in the median, but by 19 to 28 in copper, TiN and AuAl₂, and in an earlier test by 38 in VN."}, "notes": ["The spectrum is that of independent particles, without local fields or spin–orbit coupling. The free electrons' damping isn't calculated, but taken as 0.1 eV. The transitions between bands are smeared by 0.1 eV, and their lifetimes, which would smooth peaks and dips, are left out.", "A reflectance is a flat surface's at normal incidence, and the colour is that of its mirror reflection in daylight. They and ε are means over polarisations. The film is free-standing and has that mean ε, and the sunlight is AM1.5G. The sphere is far smaller than the wavelength, and a value for a range is a mean over photon energy.", "The lowest plasmon is taken as the first energy at which ε₁ rises through zero with an ε₂ under 2, or under 5 if that zero is sharp. The strongest peak of energy loss can lie far higher. Over 8 eV ε₁ often grazes zero, so the plasmon can be many eV wide, and another zero could have counted. Its energy hasn't been tested against measurement."], "values": {"unscreened_plasma_energy_of_free_electrons_eV": 6.73, "least_unscreened_plasma_energy_over_polarisations_eV": 5.89, "polarisation_of_plasmon_and_onset": "in the direction in which the crystal conducts best", "lowest_plasmon_eV": 12.72, "interband_onset_eV": null, "reflectance_percent": {"450 nm": 79, "550 nm": 76, "633 nm": 72, "650 nm": 71}, "permittivity_at_633_nm": {"ε1": 1.5, "ε2": 44}, "interband_ε2": {"0.5 eV": 73, "0.75 eV": 71, "1 eV": 47, "1.25 eV": 27, "1.5 eV": 20, "2 eV": 46, "3 eV": 12, "5 eV": 2.5}, "colour_CIELAB": {"L*": 90, "a*": -1, "b*": -3, "C*": 3}, "sunlight_absorbed_by_an_opaque_piece_percent": 25, "daylight_through_a_10_nm_film_percent": 8, "width_of_hyperbolic_range_eV": 0.0, "absorption_of_a_small_sphere_in_water_um2_per_um3": {"400 to 700 nm": 7.4, "700 to 1350 nm": 3.5}, "mean_interband_ε2_from_800_to_2500_nm": 46}, "structure": {"cell": {"a": 9.643, "b": 4.294, "c": 8.284, "beta": 115.96}, "sites": [["Mg", "2a", 0, 0, 0], ["Mg", "4i", 0.3359, 0, 0.3253], ["Zn", "4i", 0.0777, 0, 0.4129], ["Zn", "4i", 0.2965, 0, 0.9661], ["Ga", "4i", 0.3898, 0, 0.7258]], "relaxed_in": "r²SCAN", "starting_structure": "a calculated one from the Alexandria database"}, "ground_state": {"method": "r²SCAN", "program": "dft", "energy_above_hull_meV_per_atom": 52, "magnetic_order": "none"}, "notes_on_the_results": {"notes": ["The free electrons' plasma energy is 6.73 eV (7.7 at 39° from c, 6.5 along b and 5.9 at 13° from a). The plasmon is given for light polarised in the direction in which the crystal conducts best. With the transitions between bands, the lowest plasmon lies at 12.72 eV, where that polarisation's ε₁ rises through zero and ε₂, with the free electrons' part, is 0.35.", "Up to 8 eV, the mean ε₂ of the transitions between bands has a local peak of 47 at 2.1 eV. For light polarised in the direction in which the crystal conducts best, the ε₂ of the transitions between bands is already over 1 at 0.3 eV, the lowest energy that is looked at, so no onset is given. A clear window, in which it stays under 1 just above the plasmon, is looked for only where the plasmon lies under 5 eV.", "At 633 nm, by axis, ε is −24 + 15i at 51° from a, 13 + 56i at 26° from c and 15 + 62i along b. Depending on the polarisation, the reflectance runs from 66 to 82%, a contrast of 16 points.", "Between 0.5 and 5 eV, a small sphere of it in water absorbs with its most prominent peak at 1.43 eV, where its cross-section for each volume is 5.8 μm² per μm³ and ε is −1.1 + 18i for the polarisation that absorbs most. By 5 eV that cross-section has risen further, to 77. The sphere's plasmon needs ε₁ near −3.5 and a small ε₂.", "From 1.43 eV to 2.06 eV, ε₁ is negative for one polarisation and positive for another. But to count as hyperbolic it has to be larger in size than ε₂ in both, and no such range is 0.05 eV wide. Within that stretch it comes nearest at 1.72 eV, where ε is −33 + 18i at 51° from a and 23 + 27i along b."]}, "run_times": {"this_property": ["r²SCAN single point with independent-particle optics (9 atoms, 400 k-points, 200-point k-mesh for the optics, 100 bands, k·p interpolation between the k-points): 2.6 min on 4 vCPUs (AMD EPYC)."]}}